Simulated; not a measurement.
{"material": "P6/mmm LaGa₂(0001) on P6₃/mmc V₂AlC(0001)", "family": "joints between two conductors", "design": {"substrate": "V2AlC", "film": "LaGa2", "fit": 1}, "method": "One abrupt interface between two stoichiometric slabs in vacuum, at 0 K, with the film strained to the substrate. Indices are on the axes of each space group's standard setting. Each crystal was relaxed beforehand in r²SCAN+rVV10 in VASP. The learned potential PET-MAD ranked its faces and endings, and with D3 chose the arrangement, and but for magnetic metals and some other magnets set the film's thinning and inner displacements and each slab's far face, which DFT holds as they are. r²SCAN+rVV10 in our DFT code (PAW, 480 eV, dipole correction) relaxed up to 6 Å on each side of the interface, and the same atoms of each slab alone, for up to three pairs of endings. The values are those of the pair with the highest work of separation less the cost of its two cuts, which is the potential's less what the bare slabs gain in DFT.", "check_against_measurements": {"summary": "The works were compared with published values for 30 pairs. The 6 pairs of solid elements, whose values rest on estimated surface energies, were 0.27 J/m² off (root mean square), but the 24 of a metal on a carbide, nitride or boride, mostly measured as liquid drops and then raised by 28% (the median by which the solid metals' calculated surface energies exceed their liquids' measured surface tensions), were 1.3 J/m² too high on average, and their differences hardly beat predicting none (1.15 against 1.26 J/m²). The work functions of 41 faces, nearly all of elements, were 0.31 eV off, and 0.11 eV too low on average. Works between other compounds, and the distance, are unchecked. About a fifth of the library was added after this comparison: most of its magnets, ordered alloys and semimetals, every crystal of over 24 atoms, and those with Pr, Nd or a noble gas.", "properties": {"work of separation": {"bar": "missed, with an error in a change of 1.18 J/m², against a bar of 0.45 and 1.44 for predicting no change", "least_change_taken_as_resolved": "1.45 J/m²"}, "contact potential": {"bar": "missed, with an error in a change of 0.41 eV, against a bar of 0.30 and 0.82 for predicting no change", "least_change_taken_as_resolved": "0.45 eV"}}}, "warnings": ["Nothing tests how far the two crystals would react in time, or whether this interface could be grown. Other faces, endings or oxygen contents can give very different values."], "substrate": {"formula": "V2AlC", "space_group": "P6_3/mmc", "lattice_lengths_A": [2.88, 2.88, 13.097], "face": "(0001)", "cells_in_the_ending": 1, "outer_planes_before_relaxing": "V, C at 1.1 Å, V at 2.3 Å", "on_the_relaxed_bare_face": "each element's outermost atom lies at a depth of 0.0 Å for V, 1.0 Å for C and 4.4 Å for Al", "bare_work_function_eV": 4.91}, "film": {"formula": "LaGa2", "space_group": "P6/mmm", "lattice_lengths_A": [4.283, 4.283, 4.457], "face": "(0001)", "cells_in_the_ending": 1, "outer_planes_before_relaxing": "Ga₂, La at 2.2 Å", "on_the_relaxed_bare_face": "each element's outermost atom lies at a depth of 0.0 Å for Ga and 1.9 Å for La", "note": "The lattice lengths are the unstrained crystal's, and the bare levels the strained film's.", "bare_work_function_eV": 4.3}, "fit": "4 cells of LaGa₂(0001) on 9 of V₂AlC(0001), with [2-1-10] along [11-20], in 64.6 Å² and 108 atoms; the film is strained by +0.9% and +0.9% in the plane and −0.9% along its normal", "values": {"work_of_separation_J_per_m2": 3.9, "shortest_distance_across_A": 2.47, "contact_potential_eV": -0.61}, "standard_errors": {}, "definitions": {"work_of_separation_J_per_m2": "The energy to part the interface into two relaxed slabs, with the film still strained.", "shortest_distance_across_A": "The shortest distance between an atom of the substrate and one of the film.", "contact_potential_eV": "The film's work function less the substrate's, on the bare faces that join."}, "search": ["the learned potential PET-MAD, with D3's dispersion, relaxed 32 placings of 4 pairs of endings, and has a work of separation of 4.07 J/m² for this one", "V₂AlC ends, before relaxing and in one cell of its face, in V, C at 1.1 Å, V at 2.3 Å", "LaGa₂ ends, before relaxing and in one cell of its face, in Ga₂, La at 2.2 Å"], "other_endings": ["in the same DFT with LaGa₂ ending in La, Ga₂ at 2.2 Å, which ranks 1.29 J/m² behind: contact potential −1.49 eV and work of separation 2.59 J/m², with a bare work function of 3.42 eV for LaGa₂ and La–V nearest across (its joined cell's furthest atom, of Ga, moved 0.15 Å)"], "bonding": "shortest distance across 2.47 Å (Ga–V, the film's atom first); contacts within 1.17 times their covalent radii and 0.7 Å of both atoms' shortest: Ga–V 37.1 per nm² at 2.47–3.07 Å", "structure": {"cell_A": [[8.639, 0.0, 0.0], [-4.32, 7.482, 0.0], [0.0, 0.0, 38.4]], "symbols": "Al V C V Al V C V Al V C V Al V C V Al V C V Al V C V Al V C V Al V C V Al V C V Al V C V Al V C V Al V C V Al V C V Al V C V Al V C V Al V C V Al V C V Al V C V La Ga Ga La Ga Ga La Ga Ga La Ga Ga La Ga Ga La Ga Ga La Ga Ga La Ga Ga La Ga Ga La Ga Ga La Ga Ga La Ga Ga", "substrate_atoms": 72, "positions_from_the_learned_potential_A": [[0.0, 1.67, 7.27], [1.44, 0.83, 9.48], [0.0, 0.0, 10.6], [0.0, 1.67, 11.73], [1.44, 0.83, 13.88], [0.0, 1.65, 16.03], [4.32, 7.48, 17.15], [1.41, 0.81, 18.29], [-1.44, 4.16, 7.27], [0.0, 3.33, 9.48], [-1.44, 2.5, 10.6], [-1.44, 4.16, 11.73], [0.0, 3.33, 13.88], [-1.49, 4.12, 16.0], [7.18, 2.49, 17.19], [0.0, 3.39, 18.14], [-2.88, 6.65, 7.27], [-1.44, 5.82, 9.48], [-2.88, 4.99, 10.6], [-2.88, 6.65, 11.73], [-1.44, 5.82, 13.88], [-2.89, 6.65, 16.03], [5.75, 4.97, 17.19], [-1.38, 5.78, 18.14], [2.88, 1.67, 7.27], [4.32, 0.83, 9.48], [2.88, 0.0, 10.6], [2.88, 1.67, 11.73], [4.32, 0.83, 13.88], [2.9, 1.67, 16.08], [2.88, 0.01, 17.19], [4.32, 0.84, 18.4], [1.44, 4.16, 7.27], [2.88, 3.33, 9.48], [1.44, 2.5, 10.6], [1.44, 4.16, 11.73], [2.88, 3.33, 13.88], [1.49, 4.12, 16.0], [1.46, 2.49, 17.19], [2.88, 3.32, 18.4], [0.0, 6.65, 7.27], [1.44, 5.82, 9.48], [0.0, 4.99, 10.6], [0.0, 6.65, 11.73], [1.44, 5.82, 13.88], [0.0, 6.71, 16.0], [0.0, 4.99, 16.98], [1.39, 5.78, 18.14], [5.76, 1.67, 7.27], [7.2, 0.83, 9.48], [5.76, 0.0, 10.6], [5.76, 1.67, 11.73], [7.2, 0.83, 13.88], [5.74, 1.67, 16.09], [5.76, 0.01, 17.19], [7.23, 0.81, 18.29], [4.32, 4.16, 7.27], [5.76, 3.33, 9.48], [4.32, 2.5, 10.6], [4.32, 4.16, 11.73], [5.76, 3.33, 13.88], [4.32, 4.13, 16.09], [4.32, 2.49, 17.28], [5.76, 3.32, 18.4], [2.88, 6.65, 7.27], [4.32, 5.82, 9.48], [2.88, 4.99, 10.6], [2.88, 6.65, 11.73], [4.32, 5.82, 13.88], [2.89, 6.65, 16.03], [2.89, 4.97, 17.19], [4.32, 5.85, 18.29], [2.15, 3.75, 31.13], [4.31, 2.5, 29.23], [2.15, 1.25, 29.25], [2.16, 3.75, 26.93], [4.31, 2.5, 24.81], [2.15, 1.25, 24.81], [2.08, 3.79, 22.54], [4.32, 2.5, 20.69], [2.27, 1.32, 20.61], [6.47, 3.75, 31.13], [-0.0, 2.5, 29.23], [6.47, 1.25, 29.25], [-2.16, 3.75, 26.93], [-0.01, 2.5, 24.81], [6.47, 1.25, 24.81], [-2.08, 3.79, 22.54], [0.0, 2.35, 20.39], [6.37, 1.32, 20.61], [4.31, 0.01, 31.13], [2.15, 6.24, 29.23], [-0.01, 4.99, 29.25], [4.32, 0.01, 26.93], [2.15, 6.24, 24.81], [-0.01, 5.0, 24.81], [-0.0, 7.4, 22.54], [2.29, 6.32, 20.39], [0.0, 4.99, 20.26], [8.63, 0.01, 31.13], [-2.16, 6.24, 29.23], [4.31, 4.99, 29.25], [0.0, 0.01, 26.93], [-2.17, 6.24, 24.81], [4.31, 5.0, 24.81], [-0.0, 0.01, 22.48], [-2.29, 6.32, 20.39], [4.32, 4.88, 20.62]], "relaxed_positions_A": [[0.0, 1.67, 7.27], [1.44, 0.83, 9.48], [0.0, 0.0, 10.6], [0.0, 1.67, 11.73], [1.44, 0.83, 13.88], [-0.0, 1.66, 16.04], [4.32, 7.48, 17.14], [1.4, 0.8, 18.29], [-1.44, 4.16, 7.27], [0.0, 3.33, 9.48], [-1.44, 2.5, 10.6], [-1.44, 4.16, 11.73], [0.0, 3.33, 13.88], [-1.49, 4.14, 16.0], [7.18, 2.49, 17.19], [0.0, 3.4, 18.14], [-2.88, 6.65, 7.27], [-1.44, 5.82, 9.48], [-2.88, 4.99, 10.6], [-2.88, 6.65, 11.73], [-1.44, 5.82, 13.88], [-2.89, 6.66, 16.03], [5.75, 4.98, 17.19], [-1.37, 5.78, 18.15], [2.88, 1.67, 7.27], [4.32, 0.83, 9.48], [2.88, 0.0, 10.6], [2.88, 1.67, 11.73], [4.32, 0.83, 13.88], [2.89, 1.67, 16.08], [2.88, 0.02, 17.19], [4.32, 0.82, 18.37], [1.44, 4.16, 7.27], [2.88, 3.33, 9.48], [1.44, 2.5, 10.6], [1.44, 4.16, 11.73], [2.88, 3.33, 13.88], [1.48, 4.14, 16.0], [1.45, 2.49, 17.19], [2.88, 3.33, 18.36], [0.0, 6.65, 7.27], [1.44, 5.82, 9.48], [0.0, 4.99, 10.6], [0.0, 6.65, 11.73], [1.44, 5.82, 13.88], [-0.0, 6.7, 16.0], [-0.0, 4.99, 16.97], [1.37, 5.78, 18.14], [5.76, 1.67, 7.27], [7.2, 0.83, 9.48], [5.76, 0.0, 10.6], [5.76, 1.67, 11.73], [7.2, 0.83, 13.88], [5.74, 1.68, 16.08], [5.75, 0.02, 17.19], [7.25, 0.8, 18.29], [4.32, 4.16, 7.27], [5.76, 3.33, 9.48], [4.32, 2.5, 10.6], [4.32, 4.16, 11.73], [5.76, 3.33, 13.88], [4.32, 4.14, 16.08], [4.32, 2.5, 17.26], [5.77, 3.33, 18.37], [2.88, 6.65, 7.27], [4.32, 5.82, 9.48], [2.88, 4.99, 10.6], [2.88, 6.65, 11.73], [4.32, 5.82, 13.88], [2.88, 6.66, 16.04], [2.89, 4.98, 17.19], [4.33, 5.87, 18.29], [2.15, 3.75, 31.12], [4.31, 2.5, 29.22], [2.15, 1.25, 29.24], [2.15, 3.75, 26.92], [4.3, 2.5, 24.8], [2.15, 1.25, 24.8], [2.06, 3.8, 22.51], [4.32, 2.5, 20.54], [2.27, 1.32, 20.6], [6.46, 3.75, 31.12], [-0.01, 2.5, 29.22], [6.47, 1.25, 29.24], [-2.17, 3.75, 26.92], [-0.01, 2.5, 24.8], [6.46, 1.25, 24.8], [-2.08, 3.8, 22.52], [-0.02, 2.32, 20.37], [6.36, 1.32, 20.6], [4.31, 0.01, 31.12], [2.15, 6.24, 29.22], [-0.01, 4.99, 29.24], [4.31, 0.01, 26.92], [2.15, 6.24, 24.8], [-0.01, 5.0, 24.8], [-0.02, 7.39, 22.52], [2.3, 6.34, 20.37], [-0.01, 4.99, 20.29], [8.62, 0.01, 31.12], [-2.17, 6.24, 29.22], [4.31, 4.99, 29.24], [-0.01, 0.01, 26.92], [-2.17, 6.24, 24.8], [4.3, 5.0, 24.8], [-0.01, 0.01, 22.47], [-2.32, 6.33, 20.37], [4.31, 4.86, 20.6]], "largest_force_eV_per_A": 0.03}, "run_times": ["structure search with the learned potential PET-MAD and D3 (108 atoms): 131 s on 16 vCPUs (AMD EPYC).", "r²SCAN+rVV10 relaxation of a slab in our DFT code, 3 runs (36 to 108 atoms): 158 to 453 s each on 16 vCPUs (AMD EPYC).", "r²SCAN+rVV10 single point of a slab in our DFT code, 3 runs (36 to 108 atoms): 120 to 1,040 s each on 16 vCPUs (AMD EPYC).", "r²SCAN+rVV10 relaxation of a slab in our DFT code, 2 runs (72 to 108 atoms): 32 to 163 s each on 16 vCPUs (AMD EPYC).", "r²SCAN+rVV10 single point of a slab in our DFT code, 2 runs (72 to 108 atoms): 74 to 125 s each on 16 vCPUs (AMD EPYC)."]}